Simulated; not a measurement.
{"formula": "Ti5AuGa2", "space_group": "I4/mcm", "property": "plasma frequency and Fermi velocity", "method": {"name": "r²SCAN", "program": "The DFT code and BoltzTraP2 26.3.1", "known_error": "In our tests on 28 metals, its plasma frequencies missed the measured ones by 13% in the median and were mostly too high, most of all in the magnets Fe and FeSn, at 1.7 and 2.6 times the measured."}, "notes": ["BoltzTraP2 interpolated the bands from 580 irreducible k-points. The sums over the Fermi surface are at 300 K, without spin–orbit coupling, averaged over magnetic domains. The plasma frequency is Drude's, unscreened. All electrons are taken to have one mean free path λ, which isn't calculated. Correlations that make electrons heavier are left out.", "These are the figures of the magnetic order that is given, and can change much with that order.", "The remaining notes are on the crystal's structure and ground state.", "r²SCAN can give a metal moments that are too large, or that the real one lacks, and can choose the wrong order."], "caution": "The crystal's structure or ground state is in some doubt; see the notes after the results.", "structure": {"cell": {"a": 6.935, "c": 11.14}, "sites": [["Ti", "4c", 0, 0, 0], ["Ti", "16l", 0.1582, 0.6582, 0.1567], ["Au", "4a", 0, 0, 0.25], ["Ga", "8h", 0.362, 0.862, 0]], "relaxed_in": "r²SCAN", "starting_structure": "a calculated one from the Alexandria database"}, "values": {"plasma_frequency_eV": 1.68, "rms_fermi_velocity_1e5_m_per_s": 1.68, "resistivity_times_mean_free_path_1e-16_ohm_m2": 31.3, "lowest_plasma_frequency_eV": 1.48, "highest_plasma_frequency_eV": 1.76, "resistivity_times_mean_free_path_along_best_axis_1e-16_ohm_m2": 28.5, "resistivity_times_mean_free_path_along_worst_axis_1e-16_ohm_m2": 39.1}, "ground_state": {"method": "r²SCAN", "program": "dft", "energy_above_hull_meV_per_atom": 68, "magnetic_order": "antiferromagnetic"}, "notes_on_the_results": {"notes": ["The plasma frequency is 1.76 eV in the ab plane and 1.48 along c, with a root mean square of 1.68. On their own k-mesh, these sums have 0.64 states per eV and atom at the Fermi level.", "The resistivity times λ is 28.5 × 10⁻¹⁶ Ω m² in the ab plane and 39.1 along c, with a harmonic mean of 31.3.", "The remaining notes are on the crystal's structure and ground state.", "In its magnetic order, a distortion strains the crystal by up to 0.2%, which is averaged out in the structure that is given."]}, "run_times": {"this_property": ["r²SCAN single point with band energies, 5 runs (16 atoms, 300 k-points, spin-polarised): from 60 s (bands at 88 k-points) to 3.3 min (bands at 320 k-points) on 16 vCPUs (Intel Xeon), summing to 10 min.", "BoltzTraP2, band interpolation and Boltzmann transport, 3 runs (16 atoms, 18 bands): from 5 s (88 irreducible k-points) to 8 s (580 irreducible k-points) on 4 vCPUs (AMD EPYC), summing to 19 s.", "Together these used 2.8 vCPU-hours."]}}